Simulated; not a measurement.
{"series": "The step along [010] on W(100)", "what_changes": "the terraces' width", "about": "These values are gathered from the members' own records, and the series may have further members that aren't given here. A pair of members is compared in the methods that have both. The methods disagree on it if two put it in opposite orders, each by more than any stated margin, and it's otherwise too close to tell if one is within that margin. Signs are counted likewise. A percentage is null where the mean size is within the margin. Agreement between methods doesn't show that they're right.", "quantities": [{"quantity": "the step's energy, in meV/Å", "methods_and_checks": ["Single points in VASP on PBEsol's structures, each stretched to the method's own bulk lattice, at 0 K and with no reconstruction. The slabs are about 18 Å thick, with 0.3 eV of smearing. The method missed our check against 13 measured step energies: r²SCAN+rVV10 was within 20% on Cu, Ag, Pt and Pb, but far off on TiN(111) and Nb(110). Its dipoles were 28% and 76% under two measured ones."], "members": [{"member": "4.7 Å, on (301)", "note": "A numerical check moves PBEsol's -21 meV by 13 meV, so the values may be off by about as much. The energy is negative in r²SCAN+rVV10, PBEsol and RPBE, by which the unreconstructed terrace may be unstable against forming steps.", "r²SCAN+rVV10": -23.7, "PBEsol": -6.6, "RPBE": -18.3, "LDA": -1.6}, {"member": "7.9 Å, on (501)", "note": "The energy is negative in r²SCAN+rVV10, PBEsol, RPBE and LDA, by which the unreconstructed terrace may be unstable against forming steps.", "r²SCAN+rVV10": -39.4, "PBEsol": -21.6, "RPBE": -33.9, "LDA": -17.5}, {"member": "11.0 Å, on (701)", "note": "A numerical check moves PBEsol's -51 meV by 24 meV, so the values may be off by about as much. The thinner slab moves PBEsol's dipole of 0.029 debye by 0.016, so the dipoles are only rough. The energy is negative in r²SCAN+rVV10, PBEsol, RPBE and LDA, by which the unreconstructed terrace may be unstable against forming steps.", "r²SCAN+rVV10": -35.2, "PBEsol": -16.3, "RPBE": -29.1, "LDA": -11.5}, {"member": "14.2 Å, on (901)", "note": "A numerical check moves PBEsol's -61 meV by 33 meV, so the values may be off by about as much. The thinner slab moves PBEsol's dipole of 0.041 debye by 0.014, so the dipoles are only rough. The energy is negative in r²SCAN+rVV10, PBEsol, RPBE and LDA, by which the unreconstructed terrace may be unstable against forming steps.", "r²SCAN+rVV10": -38.0, "PBEsol": -19.4, "RPBE": -32.2, "LDA": -14.5}], "agreement": {"margin": 3.0, "all methods": {"on_each_member's_sign": {"agree": 3, "disagree": 0, "too_close_to_tell": 1}, "on_each_pair's_order": {"agree": 4, "disagree": 0, "too_close_to_tell": 2}}, "PBEsol against r²SCAN+rVV10": {"on_each_member's_sign": {"agree": 4, "disagree": 0}, "on_each_pair's_order": {"agree": 4, "disagree": 0, "too_close_to_tell": 2}, "mean_difference": 18.1, "mean_absolute_difference_as_percent_of_the_mean_size": 53.1, "mean_absolute_difference_in_changes_between_members_as_percent_of_their_mean_size": 12.4}, "RPBE against r²SCAN+rVV10": {"on_each_member's_sign": {"agree": 4, "disagree": 0}, "on_each_pair's_order": {"agree": 4, "disagree": 0, "too_close_to_tell": 2}, "mean_difference": 5.7, "mean_absolute_difference_as_percent_of_the_mean_size": 16.7, "mean_absolute_difference_in_changes_between_members_as_percent_of_their_mean_size": 4.8}, "LDA against r²SCAN+rVV10": {"on_each_member's_sign": {"agree": 3, "disagree": 0, "too_close_to_tell": 1}, "on_each_pair's_order": {"agree": 4, "disagree": 0, "too_close_to_tell": 2}, "mean_difference": 22.8, "mean_absolute_difference_as_percent_of_the_mean_size": 66.9, "mean_absolute_difference_in_changes_between_members_as_percent_of_their_mean_size": 13.6}}}, {"quantity": "the step's dipole, in debye for each period", "methods_and_checks": ["Single points in VASP on PBEsol's structures, each stretched to the method's own bulk lattice, at 0 K and with no reconstruction. The slabs are about 18 Å thick, with 0.3 eV of smearing. The method missed our check against 13 measured step energies: r²SCAN+rVV10 was within 20% on Cu, Ag, Pt and Pb, but far off on TiN(111) and Nb(110). Its dipoles were 28% and 76% under two measured ones."], "members": [{"member": "4.7 Å, on (301)", "note": "A numerical check moves PBEsol's -21 meV by 13 meV, so the values may be off by about as much. The energy is negative in r²SCAN+rVV10, PBEsol and RPBE, by which the unreconstructed terrace may be unstable against forming steps.", "r²SCAN+rVV10": 0.007, "PBEsol": 0.02, "RPBE": 0.006, "LDA": 0.021}, {"member": "7.9 Å, on (501)", "note": "The energy is negative in r²SCAN+rVV10, PBEsol, RPBE and LDA, by which the unreconstructed terrace may be unstable against forming steps.", "r²SCAN+rVV10": 0.069, "PBEsol": 0.065, "RPBE": 0.056, "LDA": 0.061}, {"member": "11.0 Å, on (701)", "note": "A numerical check moves PBEsol's -51 meV by 24 meV, so the values may be off by about as much. The thinner slab moves PBEsol's dipole of 0.029 debye by 0.016, so the dipoles are only rough. The energy is negative in r²SCAN+rVV10, PBEsol, RPBE and LDA, by which the unreconstructed terrace may be unstable against forming steps.", "r²SCAN+rVV10": 0.031, "PBEsol": 0.029, "RPBE": 0.021, "LDA": 0.026}, {"member": "14.2 Å, on (901)", "note": "A numerical check moves PBEsol's -61 meV by 33 meV, so the values may be off by about as much. The thinner slab moves PBEsol's dipole of 0.041 debye by 0.014, so the dipoles are only rough. The energy is negative in r²SCAN+rVV10, PBEsol, RPBE and LDA, by which the unreconstructed terrace may be unstable against forming steps.", "r²SCAN+rVV10": 0.042, "PBEsol": 0.041, "RPBE": 0.032, "LDA": 0.038}], "agreement": {"margin": 0.02, "all methods": {"on_each_member's_sign": {"agree": 3, "disagree": 0, "too_close_to_tell": 1}, "on_each_pair's_order": {"agree": 3, "disagree": 0, "too_close_to_tell": 3}}, "PBEsol against r²SCAN+rVV10": {"on_each_member's_sign": {"agree": 3, "disagree": 0, "too_close_to_tell": 1}, "on_each_pair's_order": {"agree": 4, "disagree": 0, "too_close_to_tell": 2}, "mean_difference": 0.0015, "mean_absolute_difference_as_percent_of_the_mean_size": 13.4, "mean_absolute_difference_in_changes_between_members_as_percent_of_their_mean_size": 26.4}, "RPBE against r²SCAN+rVV10": {"on_each_member's_sign": {"agree": 3, "disagree": 0, "too_close_to_tell": 1}, "on_each_pair's_order": {"agree": 4, "disagree": 0, "too_close_to_tell": 2}, "mean_difference": -0.0085, "mean_absolute_difference_as_percent_of_the_mean_size": 22.8, "mean_absolute_difference_in_changes_between_members_as_percent_of_their_mean_size": 18.3}, "LDA against r²SCAN+rVV10": {"on_each_member's_sign": {"agree": 3, "disagree": 0, "too_close_to_tell": 1}, "on_each_pair's_order": {"agree": 3, "disagree": 0, "too_close_to_tell": 3}, "mean_difference": -0.00075, "mean_absolute_difference_as_percent_of_the_mean_size": 20.8, "mean_absolute_difference_in_changes_between_members_as_percent_of_their_mean_size": 34.0}}}]}